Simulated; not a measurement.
{"formula": "C16H10BrNO2", "space_group": "P-1", "property": "spin–orbit splittings at the band edges", "method": {"name": "r²SCAN with spin–orbit coupling", "program": "dft", "known_error": "In our tests on 11 semiconductors with no atom heavier than tellurium, r²SCAN's split-off energies were typically 5% under the measured ones (in Carrier and Wei, arXiv:cond-mat/0403409), while its gaps are usually too narrow, and its spin splittings have had only one test against measurement (Sakano et al., arXiv:1205.3005)."}, "notes": ["The bands, and so the gap, were made self-consistent with spin–orbit coupling, with no atom moved.", "The crystal has an inversion, which with time reversal keeps every level twofold, so no band's spins are split.", "Coordinates of k are in the reciprocal axes of the conventional cell.", "The remaining notes are on the crystal's structure and ground state.", "In a crystal of molecules, the gap in r²SCAN+rVV10 was typically 35 to 45% narrower than by G₀W₀ in our tests."], "values": {"r²SCAN_gap_without_the_coupling_eV": 2.47, "r²SCAN_gap_with_the_coupling_eV": 2.46, "valence_top_at": "near k = (0.08, −0.17, 0.42)", "conduction_bottom_at": "zone-boundary point k = (0.5, −0.5, 0.5)", "valence_spin_splitting_meV": 0, "valence_spin_splitting_coefficient_α_eV_Å": 0, "conduction_spin_splitting_meV": 0, "conduction_spin_splitting_coefficient_α_eV_Å": 0}, "structure": {"cell": {"a": 7.25, "b": 7.943, "c": 12.156, "alpha": 108.86, "beta": 93.82, "gamma": 101.99}, "sites": [["C", "2i", 0.0177, 0.0773, 0.3175], ["C", "2i", 0.0421, 0.2635, 0.7674], ["C", "2i", 0.0798, 0.8869, 0.5916], ["C", "2i", 0.1373, 0.1104, 0.8874], ["C", "2i", 0.1434, 0.401, 0.8802], ["C", "2i", 0.1859, 0.5899, 0.9155], ["C", "2i", 0.1952, 0.2066, 0.3178], ["C", "2i", 0.1974, 0.3101, 0.9529], ["C", "2i", 0.2122, 0.3958, 0.363], ["C", "2i", 0.2883, 0.6874, 0.0274], ["C", "2i", 0.2948, 0.4053, 0.0648], ["C", "2i", 0.3404, 0.5966, 0.101], ["C", "2i", 0.3529, 0.1418, 0.2791], ["C", "2i", 0.3852, 0.5173, 0.3724], ["C", "2i", 0.4574, 0.5479, 0.6646], ["C", "2i", 0.4746, 0.7361, 0.7122], ["H", "2i", 0.0314, 0.7681, 0.5128], ["H", "2i", 0.0886, 0.4474, 0.3884], ["H", "2i", 0.1417, 0.6607, 0.8596], ["H", "2i", 0.322, 0.4528, 0.6568], ["H", "2i", 0.3267, 0.8359, 0.0563], ["H", "2i", 0.3354, 0.3345, 0.1216], ["H", "2i", 0.341, 0.9954, 0.2457], ["H", "2i", 0.3531, 0.7884, 0.742], ["H", "2i", 0.3949, 0.6633, 0.4086], ["H", "2i", 0.4186, 0.6756, 0.188], ["O", "2i", 0.028, 0.7137, 0.3183], ["O", "2i", 0.1662, 0.9838, 0.9149], ["N", "2i", 0.0408, 0.0915, 0.7774], ["Br", "2i", 0.3078, 0.0411, 0.5833]], "relaxed_in": "r²SCAN+rVV10", "starting_structure": "a measured one from the Crystallography Open Database"}, "ground_state": {"method": "r²SCAN+rVV10", "program": "dft", "energy_above_hull_meV_per_atom": 277, "magnetic_order": "none"}, "notes_on_the_results": {"notes": ["Without the coupling, neither edge is a threefold level that lies clear of the other bands, so no split-off energy is given.", "The remaining notes are on the crystal's structure and ground state.", "Its volume ends 8% smaller than in the measured structure from which it began. The calculation leaves out thermal and zero-point expansion.", "The crystal's relaxation began in space group P1 with 60 atoms in the primitive cell, and ended within 0.03 Å of the higher symmetry of space group P-1."]}, "run_times": {"this_property": ["r²SCAN single point, 2 runs (60 atoms): 14 s (18 k-points) and 77 s (75 k-points) on 16 vCPUs (Intel Xeon).", "r²SCAN single point with band energies, 3 runs (60 atoms, 18 k-points): from 44 s (bands at 30 k-points) to 99 s (bands at 96 k-points) on 16 vCPUs, summing to 3.4 min.", "r²SCAN+SOC single point with band energies (60 atoms, 18 k-points, with a search for the band edges over many further k-points): 64 s on 16 vCPUs (Intel Xeon).", "Together these used 96 vCPU-minutes."]}}